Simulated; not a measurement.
{"formula": "Li7TaO6", "space_group": "R3", "property": "point defect", "of": {"defect": "Li vacancy", "site": ["Li", "9b", 0.0163, 0.7291, 0.564]}, "method": {"name": "r²SCAN supercell at one k-point, searched from several starting structures in PBEsol, corrected for its size, and set against HSE06's band edges", "program": "VASP 6.6.1, with our DFT code for the band edges and the permittivity, and pydefect 0.10.1 for the correction", "known_error": "This sort of defect wasn't checked systematically, but donors' levels deeper than 0.1 eV were 0.4 eV from measured ones on average, and anion vacancies' 0.6 eV, and localised holes were up to 0.8 eV too deep; formation energies were 0.5 eV off for Schottky and Frenkel pairs, nearly all in halides, and a like calculation of neutral oxygen vacancies was 0.8 eV off."}, "notes": ["Only the nearest neighbours are listed, so longer bonds may be left out. In such a compound of Ta, HSE06's gap may be too wide as well as too narrow, and the levels' depths err with it. The edges' error also passes into the formation energies of charged states, and of those with a shallow or localised carrier.", "The remaining notes are on the crystal's structure and ground state.", "In a wide-gap oxide of Ti, V, Nb, Ta, Mo or W, the gap in r²SCAN is typically 0 to 15% below the measured edge of absorption, by our tests."], "caution": "Some of these results are doubtful; see the notes after them.", "structure": {"cell": {"a": 5.516, "c": 14.574}, "sites": [["Li", "3a", 0, 0, 0], ["Li", "9b", 0.0059, 0.3893, 0.4619], ["Li", "9b", 0.0163, 0.7291, 0.564], ["Ta", "3a", 0, 0, 0.3475], ["O", "9b", 0.0487, 0.6766, 0.0949], ["O", "9b", 0.0555, 0.3539, 0.932]], "relaxed_in": "r²SCAN", "starting_structure": "a calculated one from the Materials Project"}, "values": {"host_band_gap_eV": 6.1, "stable_charges": [0, -1], "further_charges_may_be_stable": true, "transition_levels": [{"charges": "0/-1", "above_valence_band_eV": 1.46, "below_conduction_band_eV": 4.64, "kind": "hole localised at the defect"}], "formation_energy_with_fermi_level_at_valence_band_top_eV": {"0": 1.23, "-1": 2.68}, "formation_energy_with_fermi_level_in_mid_gap_eV": -0.37, "growth_for_these_energies": {"favours_the_defect": "most", "chemical_potentials_from_elements_at_0_K_eV": {"Li": -2.42}, "in_equilibrium_with": ["the phases into which the crystal would decompose, in its place", "O₂ gas at 1000 K and 1 bar", "solid Li₈Ta₂O₉ (structure by analogy)"]}, "opposite_growth": {"chemical_potentials_from_elements_at_0_K_eV": {"Li": -0.38}, "in_equilibrium_with": ["the phases into which the crystal would decompose, in its place", "elemental Ta", "solid Li₂O from the Materials Project"], "adds_to_formation_energy_eV": 2.04}, "unpaired_electrons": {"0": 1, "-1": 0}, "capture_of_a_carrier": {"charge_before": 0, "captures": "electron", "zero_phonon_line_eV": 4.64, "relaxation_energy_eV": 1.39, "mean_phonon_energy_meV": 64, "huang_rhys_factor": 21.7, "classical_barrier_to_nonradiative_capture_eV": 1.89, "emission_peak_if_radiative_eV": 3.25, "emission_width_at_300_K_eV": 0.77}}, "ground_state": {"method": "r²SCAN", "program": "our DFT code", "energy_above_hull_meV_per_atom": 35, "magnetic_order": "none"}, "notes_on_the_results": {"notes": ["Charges from +1 to −1 were calculated, in a supercell of 84 atoms whose images lie 9.7 Å apart. There, at one mean-value k-point, away from Γ, VASP relaxed 13 defect structures with PBEsol, and then, with r²SCAN, the best at each charge that the defect held. A relaxation stops, often at its first step in the second functional, once it is predicted to gain under 4 meV more in the first or 8 meV in the second, and that gain is counted. One that runs out of steps may have up to 50 meV left. The size correction (after Kumagai and Oba) uses a static permittivity of 11.4 to 14.2 by axis. Of three sites it is on the one that is lowest at a charge of −1, by 0.17 and 0.17 eV in PBEsol. Its other charges were started only there, and on another site its levels may differ.", "Aligned by the mean electrostatic potential, HSE06's valence-band top lies 0.77 eV below r²SCAN's, and its conduction-band bottom 0.32 eV above r²SCAN's, whose gap is 5.01 eV with the supercell's settings. These values leave out spin–orbit coupling, which narrows the ground state's gap by 0.05 eV. Unless it is said below, a deep level stays put while those edges move, so its depth changes by that edge's shift.", "At the level (0/−1) the hole is localised on a pair of O that were 2.73 Å apart. Its energy is taken from the orbital that it empties, in the distorted cell with that orbital filled, since r²SCAN would spread it out, and moves with the valence-band top from r²SCAN to HSE06. It isn't known whether the defect can turn positive, since no starting structure put a second hole into the first one's distortion.", "At a charge of −1, one Li atom nearby moves 1.8 Å, to lie between two empty sites, and then has 3 O at 1.89 to 2.01 Å. At a charge of 0 the defect has the localised hole. It is shared by two O, which close from 2.73 to 2.44 Å and hold 55% and 33% of its orbital.", "These energies put the crystal 35 meV per atom above its competing phases of other formulas, so it is taken as level with them, which narrows the chemical potentials' range or fixes them.", "At a charge of 0 the defect can capture an electron from the conduction-band bottom, which frees 4.64 eV. The atoms then move, by 2.5 amu^½ Å in mass-weighted distance, and give 1.39 eV to phonons, so the emission peaks at 3.25 eV. Of that relaxation, 0.44 eV is the correction for the cell's size, mostly for the ions' polarisation beyond it. The motion and its forces are only those within the cell. By the forces that set off that motion, the phonons' mean energy is 64 meV, and so the Huang–Rhys factor is 22. That makes the band 0.71 eV wide at half its height in the cold, and 0.77 eV at 300 K. The two states' parabolas cross 1.9 eV up, which is the classical barrier to capture without light. Any error in HSE06's gap passes into these energies. Stiff modes rule the phonons' mean energy, so the Huang–Rhys factor is a lower bound. The electron is taken from its band's edge, though by this method it first traps itself in this crystal, by 0.88 eV, which would lower the zero-phonon line by as much. In our tests in GaN, this method's emission peaks were 0.15 to 0.9 eV too low.", "With the Fermi level at the valence-band top, Ta on Li's site and a distant vacancy of Ta together cost 1.0 eV less, so there this vacancy may turn into such a pair. By this method a hole also traps itself in the perfect crystal, by 0.92 eV, so no more than the rest of its depth binds it to the defect.", "O₂ is taken as no richer than at 1000 K and 1 bar, and all else is at 0 K. With the Fermi level less than 3.42 eV below the conduction-band bottom its energy is below zero, so it would form until it had pushed the Fermi level back."]}, "run_times": {"this_property": ["Our DFT code, HSE06 single point with band energies (14 atoms, 50 k-points, bands at 4 k-points): 29 s on 16 vCPUs (AMD EPYC).", "Our DFT code, r²SCAN single point with band energies (14 atoms, 196 k-points, bands at 4 k-points): 10 s on 4 vCPUs (AMD EPYC).", "Our DFT code, r²SCAN DFPT Γ-point phonons, permittivity and Born charges with their ground state (14 atoms, 4×4×4 k-mesh, further k-points of its own for the field's response): 13 s on 16 vCPUs (AMD EPYC).", "pydefect, finite-size charge corrections, 21 runs: 2 to 5 s each on 4 vCPUs, summing to 52 s.", "Its runs, timed or not, include those on the perfect crystal, and any on an element, but not those behind its hull of competing phases."]}}